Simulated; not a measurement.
{"formula": "SrAg6Zn2", "space_group": "P4/mmm", "property": "relaxed structure and formation energy", "method": {"name": "r²SCAN", "program": "dft", "known_error": "On alloys and other crystals with few anions or none in our tests, it missed measured formation enthalpies by 0.05 eV per atom and volumes by 1.5% on average. Its competing phases and elements may have used any of our builds. Put on one zero, their energies agreed within 0.13 meV per atom in nine of ten, but about one magnetic run in fifty ended in another state."}, "notes": ["A learned potential took the relaxation's first steps, and DFT finished it. No distortion of lower symmetry was looked for, except any that an order of spins or orbitals brings, so the crystal may be unstable against one.", "The hull is built from a list of measured and predicted phases of these elements, in the same method. Most of those were relaxed by a learned potential and then loosely by DFT, which in a few left the potential's cell as it was.", "In our tests the cohesive energies of 22 transition metals missed by 0.4 eV per atom on average, and a compound carries its elements' errors in proportion.", "The states at the Fermi level are averaged over about 0.1 eV.", "A label such as Ag1 counts that element's sites, in the structure's order.", "The formation energy is relative to fcc Sr (ferromagnetic in r²SCAN, unlike the real metal; the moments lower that metal by about 8 meV per Sr atom), fcc Ag and hcp Zn.", "Our list of phases has no other structure of this formula, so none was compared."], "values": {"formation_energy_eV_per_atom": -0.111, "energy_above_hull_meV_per_atom": 46, "cohesive_energy_eV_per_atom": 2.55, "band_gap_eV": 0.0, "states_at_fermi_level_per_eV_per_atom": 0.34, "unenhanced_sommerfeld_coefficient_mJ_per_K2_per_mol_of_atoms": 0.81, "density_g_per_cm3": 8.23, "volume_Å3_per_atom": 19.41, "magnetic_order": "none", "dimensions_of_bonding": 3, "is_polar": false, "nearest_neighbours_Å": {"Zn–Zn": 2.55, "Ag–Zn": 2.65, "Ag–Ag": 2.89, "Sr–Zn": 3.28}, "neighbours": {"Sr": "8 Zn at 3.28 Å and 8 Ag at 3.55 Å", "Ag1": "12 Ag (8 at 2.89 and 4 at 3.02 Å) [cuboctahedron]", "Ag2": "12 Ag (8 at 2.89 and 4 at 3.02 Å) [cuboctahedron]", "Ag3": "2 Zn at 2.65 Å, 8 Ag (4 at 2.89 and 4 at 3.02 Å) and 2 Sr at 3.55 Å", "Zn": "1 Zn at 2.55 Å, 4 Ag at 2.65 Å and 4 Sr at 3.28 Å"}, "lowest_mixture_of_other_formulas": [{"formula": "SrAg8Zn4", "space_group": "I4/mmm", "share_of_atoms": 0.564, "formation_energy_eV_per_atom": -0.135, "structure_is_from": "OQMD"}, {"formula": "SrAg5", "space_group": "P6/mmm", "share_of_atoms": 0.383, "formation_energy_eV_per_atom": -0.181, "structure_is_from": "the Materials Project"}, {"formula": "Sr4Zn51", "space_group": "R-3", "share_of_atoms": 0.052, "formation_energy_eV_per_atom": -0.219, "structure_is_from": "the Materials Project"}], "energy_above_that_mixture_meV_per_atom": 46}, "structure": {"cell": {"a": 4.269, "c": 9.583}, "sites": [["Sr", "1a", 0, 0, 0], ["Ag", "1b", 0, 0, 0.5], ["Ag", "1d", 0.5, 0.5, 0.5], ["Ag", "4i", 0, 0.5, 0.2964], ["Zn", "2h", 0.5, 0.5, 0.1331]], "relaxed_in": "r²SCAN", "before_relaxation": {"source": "a calculated one from the Alexandria database", "space_group": "P4/mmm", "cell": {"a": 4.289, "c": 9.789}, "sites": [["Sr", "1a", 0, 0, 0], ["Ag", "1b", 0, 0, 0.5], ["Ag", "1d", 0.5, 0.5, 0.5], ["Ag", "4i", 0, 0.5, 0.2948], ["Zn", "2h", 0.5, 0.5, 0.1307]]}}, "notes_on_the_results": {"notes": ["No lower state came from starting with parallel spins."]}, "run_times": {"relaxation_and_ground_state": ["The learned potential PET-MAD, first guess at the structure, which DFT may not use (9 atoms): 14 s on 4 vCPUs (AMD EPYC).", "r²SCAN single point, 5 runs (9 atoms): from 9 s (192 k-points, light settings) to 16 s (512 k-points) on 4 vCPUs (AMD EPYC), summing to 65 s.", "r²SCAN relaxation (9 atoms, 216 k-points, 4 steps): 17 s on 4 vCPUs (AMD EPYC).", "r²SCAN single point with band energies (9 atoms, 256 k-points, bands at 144 k-points): 12 s on 16 vCPUs (AMD EPYC).", "Together these used 9.6 vCPU-minutes."]}}